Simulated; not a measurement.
{"property": "capture of carriers at a defect's level", "host": "monoclinic HfO₂", "formula": "HfO2", "space_group": "P2_1/c", "defect": "C on a site of O next to Y on a site of Hf", "symbol": "C_O–Y_Hf", "level": "(+3/+2)", "lies_on": "site 2 of O's 2 kinds (3 Hf at a mean 2.08 Å in the crystal)", "series": ["Capture at the levels of C_O–Y_Hf in monoclinic HfO₂", "Capture at the (+3/+2) level of C_O in monoclinic HfO₂, alone and with a neighbouring defect", "Capture at the (+3/+2) level of Y_Hf in monoclinic HfO₂, alone and with a neighbouring defect"], "method": "Every value is calculated by DFT, and not measured, in our plane-wave PAW DFT code. Each is under its method's name: the screened hybrid HSE06; DD-r²SCAN, which is r²SCAN with a share of 1/ε∞ = 0.22 of unscreened exact exchange; the middle-range hybrid HISS; or plain r²SCAN, whose gap is too narrow. The cell has 144 sites, on r²SCAN's lattice, with one mean-value k-point and smooth cutoffs centred on 510 eV (HSE06 and HISS) and 540 eV (DD-r²SCAN and r²SCAN). Each charge's start came from a search of many sites, shapes and spins in r²SCAN and HSE06, on an earlier build. HSE06 relaxed those starts. To find two states that a downhill path joins, one charge's structure is then given the other charge and relaxed. Each method relaxed both states at those spins, and followed each along the line through the minima, with closed shells kept unpolarised. Lower electronic states were searched for at both minima's structures, and not at the other points. The points take a looser SCF tolerance than the default, which moved a test's energy by under 0.2 meV. Where the carrier leaves its orbital on the defect, the difference of the two curves is extended as a straight line. Levels have Kumagai and Oba's correction (Phys. Rev. B 89, 195205), and count from that method's own band edges. The ions beyond the cell are added, as a second vibration that a point charge displaces, to the relaxation energies, Huang–Rhys factors, light, barriers and cross-sections. Cross-sections follow Alkauskas, Yan and Van de Walle (Phys. Rev. B 90, 075202), on each method's anharmonic curves. All take HSE06's electron–phonon coupling with the bands within 26 meV of the edge, uncorrected for the cell's charge, and a point charge's Sommerfeld factor at HSE06's harmonic mean mass. That analysis is by our own code. There is no spin–orbit coupling, dispersion term, vibrational entropy or narrowing of the gap by vibrations.", "lab_check": {"result": "This kind missed most of the marks that were set before it was compared with measurements. Only its levels passed. The figures are HSE06's, mostly for Si, Ge and GaN, and no gate oxide or silicon nitride was checked.", "levels": "Passed in HSE06 and DD-r²SCAN, and missed in the other two. 55 of 57 were found, and missed by 0.13 eV on average (10% of the gap), and by up to 0.67. DD-r²SCAN's missed by 0.13, HISS's by 0.18 and r²SCAN's by 0.28. Differences within a host missed by 0.14 eV, which is 90% of their mean size, though those over 0.2 eV had the right sign in 93% of pairs. The only three in oxides (Ga₂O₃ and ZnO) were all about 0.4 eV too shallow (34 to 71% of their depth). HSE06's gaps of GaN and AlN are 8% too narrow, and the other hybrids' 5 to 16% too wide. Oxides' gaps may be further off.", "relaxation_energies": "Missed. 20 were too large by 0.17 eV on average (53% of the measured mean), as an offset and not a factor, and the other hybrids' were larger still. In GaN about 0.07 eV of that comes from how the measured ones are defined. Changes within a host were good to 28%, and those over 0.1 eV had the right sign in 96% of pairs. Ten phonon energies were 37% too low, largely as they leave out the ions beyond the cell.", "light": "Missed. All 16 energies were too low, by 0.45 eV on average (17%; DD-r²SCAN's missed by 12% and HISS's by 11%) and by up to 1.3 in ZnO, though changes over 0.2 eV within a host all had the right sign. Ten widths in GaN were within 11% on average, but their order was unreliable.", "cross_sections": "Missed badly. 30 of 44 got a value. The 16 that release under three times their relaxation energy were off by a median factor of 10, and by up to 10⁵. The other 14 were off by a median factor of about 6,000, and by up to 10¹⁰ or more, nearly all too low, as were all 7 at attractive centres.", "barriers": "Missed. The cross-sections' own had a value for only 11, which missed by 0.02 eV on average, or as much as their size. Of the 16 classical barriers on the curves, 8 were under 0.1 eV, and the rest were 0.12 to 2.3 eV. So a high barrier or a small cross-section here doesn't show that the real capture is slow."}, "known_error": "A random sample, of 69 levels of 25 defects, was repeated in HSE06 in a cell about twice as large, at one k-point. In gaps over 2 eV the levels moved by 0.3% of the gap on average, the relaxation energies by 1.5% of their mean and the barriers by 5% of theirs. In narrower gaps those were 1.3%, 7% and 27%, the last mostly in a few cases. Cross-sections typically moved under twofold, but at worst by over 10⁵ (in Ge). By the later, fuller set of those repeats, about one in nine distances between the minima, and one in seven Huang–Rhys factors, moved by 10% or more. Searching 26 crossings in all coordinates changed their barriers by about 20% of their mean, and lowered 5 by over 0.1 eV. In a small cell, VASP's HSE06 repeated 172 sums of the two relaxation energies to 0.3% of their mean in the wider gaps, and to 0.5% in the narrower. In one more it ended in another electronic state, and was 55% higher. A barrier that rests on an extended curve is rough. Searching 61 defects again, with three times the random moves, found a lower state at 7 of their 183 stable charges (4%).", "definitions": "Q is the mass-weighted distance along the straight line from the higher charge's minimum (x = 0) to the lower's (x = 1). A charge's relaxation energy is its energy at the other's structure above its own minimum. Its phonon energy is from the cell's curvature along Q about that minimum, and its Huang–Rhys factor counts the phonons in its relaxation. A barrier on the curves is the least classical energy at which the two states meet, with the carrier at its band's edge. Tunnelling or a crossing off the line can make a real activation energy far lower, and a repulsive centre's field adds to it. Marcus's is (released − λ)²/4λ, for the mean relaxation energy λ, where the two are within twofold. A capture is inverted if it releases more than the final charge's relaxation energy. Light's energies are vertical ones, between the level and that band's edge. They're given where they lie in the gap and both charges keep the carrier on the defect, and don't show that it glows. A width is at half height, for a Gaussian. It takes one vibration along the line for all those in the cell, and so is narrower than they would give wherever soft and stiff ones both take part. A cross-section is for direct capture by many phonons alone, into one final structure, and is the coefficient over √(3kT/m), with the density-of-states mass. It leaves out capture through excited or hydrogen-like states, other vibrations, Auger capture and light, so a real one can be far larger. The carrier is taken to be in its band, though many oxides trap holes by themselves. A host's atom between the sites, with an empty site beside it, has sometimes just swung aside by about 1 Å, with its bonds whole. A small v is a vacancy.", "notes_with_values_in_HSE06_unless_they_name_another_method": ["In this host HSE06 traps a hole with no defect, about 0.11 eV from its band's edge. So a defect binds one only by as much as its level is deeper than that.", "Some of these results are doubtful; see the notes after them."], "band_gap_eV": {"HSE06": 5.72, "DD-r²SCAN": 6.58, "HISS": 6.58, "r²SCAN": 4.59}, "level_above_valence_band_eV": {"HSE06": 2.62, "DD-r²SCAN": 2.97, "HISS": 3.12, "r²SCAN": 1.8}, "distance_between_the_minima_u½Å": {"HSE06": 3.52, "DD-r²SCAN": 3.51, "HISS": 3.63, "r²SCAN": 3.39}, "longest_move_of_an_atom_Å": {"HSE06": 0.39, "DD-r²SCAN": 0.39, "HISS": 0.42, "r²SCAN": 0.37}, "part_of_each_relaxation_energy_from_ions_beyond_the_cell_eV": 0.28, "states": [{"charge": 3, "net_spin_μB": 0, "structure_in_HSE06": "One C lies between the sites, with 2 O at 1.28 Å, 1 Hf at 2.26 Å and 1 Y at 2.70 Å. One Y lies on a 7-fold site of Hf, with 6 O at 2.14 to 2.35 Å and 1 C at 2.70 Å. A 3-fold site of O is empty, 1.33 Å from the C and 2.22 Å from the Y. Those two atoms are 2.70 Å apart. Of the host's other atoms, these have drawn apart: Hf–O from 2.14 to 3.08 Å.", "relaxation_energy_eV": {"HSE06": 1.35, "DD-r²SCAN": 1.41, "HISS": 1.47, "r²SCAN": 1.24}, "phonon_energy_meV": {"HSE06": 25, "DD-r²SCAN": 26, "HISS": 26, "r²SCAN": 25}, "Huang_Rhys_factor": {"HSE06": 46.0, "DD-r²SCAN": 47.0, "HISS": 50.0, "r²SCAN": 41.0}}, {"charge": 2, "net_spin_μB": 1, "structure_in_HSE06": "One C lies between the sites, with 2 O at 1.36 to 1.41 Å, 2 Hf at 2.30 to 2.51 Å and 1 Y at 2.66 Å. One Y lies on a 7-fold site of Hf, with 6 O at 2.14 to 2.29 Å and 1 C at 2.66 Å. A 3-fold site of O is empty, 1.08 Å from the C and 2.20 Å from the Y. Those two atoms are 2.66 Å apart. Of the host's other atoms, these have drawn apart: Hf–O from 2.14 to 3.15 Å.", "relaxation_energy_eV": {"HSE06": 1.38, "DD-r²SCAN": 1.44, "HISS": 1.54, "r²SCAN": 1.28}, "phonon_energy_meV": {"HSE06": 33, "DD-r²SCAN": 33, "HISS": 35, "r²SCAN": 32}, "Huang_Rhys_factor": {"HSE06": 37.0, "DD-r²SCAN": 38.0, "HISS": 39.0, "r²SCAN": 35.0}}], "electron_capture": {"reaction": "C_O–Y_Hf(+3) + e⁻ → C_O–Y_Hf(+2)", "centre": "attractive", "energy_released_eV": {"HSE06": 3.1, "DD-r²SCAN": 3.61, "HISS": 3.46, "r²SCAN": 2.79}, "barrier_rests_on_an_extended_curve_in": "HSE06, DD-r²SCAN and HISS", "Marcus's_barrier_eV": {"HSE06": 0.56, "DD-r²SCAN": 0.84, "HISS": 0.63, "r²SCAN": 0.46}, "emitted_light_eV": {"HSE06": 1.73, "DD-r²SCAN": 2.17, "HISS": 1.92, "r²SCAN": 1.51}, "its_width_at_0_K_eV": {"HSE06": 0.49, "DD-r²SCAN": 0.51, "HISS": 0.51, "r²SCAN": 0.49}, "absorbed_light_that_frees_the_carrier_eV": {"HSE06": 4.45, "DD-r²SCAN": 5.02, "HISS": 4.93, "r²SCAN": 4.03}, "doubts_on_the_cross_section": "An attractive centre often captures much faster through its hydrogen-like states.", "direct_multiphonon_cross_section_at_300_K_cm²": {"HSE06": 1.5e-22, "DD-r²SCAN": "under 1e-24", "HISS": 8.4e-24, "r²SCAN": 6.8e-21}, "in_HSE06": {"coupling_eV_per_u½Å": 0.0031, "coupling_taken_at": "C_O–Y_Hf(+2)", "Sommerfeld_factor_at_300_K": 31.0, "coefficient_at_300_K_cm³_per_s": 1.4e-15, "cross_section_cm²": {"150 K": 2.2e-23, "450 K": 1.4e-21}, "its_activation_energy_near_300_K_eV": 0.12}}, "hole_capture": {"reaction": "C_O–Y_Hf(+2) + h⁺ → C_O–Y_Hf(+3)", "centre": "repulsive", "energy_released_eV": {"HSE06": 2.62, "DD-r²SCAN": 2.97, "HISS": 3.12, "r²SCAN": 1.8}, "barrier_on_the_curves_eV": {"r²SCAN": 0.08}, "Marcus's_barrier_eV": {"HSE06": 0.29, "DD-r²SCAN": 0.42, "HISS": 0.43, "r²SCAN": 0.06}, "emitted_light_eV": {"HSE06": 1.27, "DD-r²SCAN": 1.56, "HISS": 1.65, "r²SCAN": 0.56}, "its_width_at_0_K_eV": {"HSE06": 0.53, "DD-r²SCAN": 0.54, "HISS": 0.55}, "absorbed_light_that_frees_the_carrier_eV": {"HSE06": 3.99, "DD-r²SCAN": 4.41, "HISS": 4.66, "r²SCAN": 3.08}, "no_cross_section": "No usable electron–phonon coupling was obtained."}, "agreement_between_methods": {"the_level_lies": {"in the gap's lower half": "HSE06, DD-r²SCAN, HISS and r²SCAN"}, "the_lower_barrier_on_the_curves_is": {"the hole's": "HSE06, DD-r²SCAN, HISS and r²SCAN"}, "the_electron's_capture_is": {"inverted": "HSE06, DD-r²SCAN, HISS and r²SCAN"}, "the_hole's_capture_is": {"inverted": "HSE06, DD-r²SCAN, HISS and r²SCAN"}, "range_of_λ_among_the_hybrids_as_percent_of_its_mean": 10}, "atoms_in_HSE06": {"orbital_that_takes_the_carrier": "By Löwdin's projections at x = 0.5 and one k-point, which can make like atoms differ, it has 40% on C1 (mostly p), 13% on O1 (mostly p), 12% on Hf1 (mostly d), 11% on O2 (mostly p) and 9% on Hf2 (mostly d), and 2% on the half of the atoms that is furthest from the defect.", "bonds_and_near_distances_that_change_most_Å_from_+3_to_+2": ["Hf2–C1 3.006 → 2.512", "O2–Hf1 2.444 → 2.222", "Hf3–O2 2.745 → 2.526", "O2–C1 1.281 → 1.407", "O1–C1 1.275 → 1.362", "Hf2–O11 2.110 → 2.178"], "columns": "atom | place at x = 0, in Å from the defect's middle | move to x = 1, in Å | moments at x = 0 and 1, in μB | Bader charges likewise", "nearest_atoms": ["C1 | 0.47 -1.07 0.32 | 0.20 0.29 0.17 | 0.00 0.42 | 1.14 0.50", "Y1 | -0.64 0.93 -1.11 | 0.02 -0.03 0.00 | 0.00 0.01 | 2.25 2.25", "O1 | 0.68 -1.00 -0.93 | -0.02 0.03 0.07 | 0.00 0.13 | -1.32 -1.30", "O2 | 0.92 -2.01 1.06 | -0.06 0.07 0.19 | 0.00 0.10 | -1.31 -1.28", "O3 | -1.31 2.33 -2.60 | 0.01 0.00 0.00 | 0.00 0.00 | -1.40 -1.41", "O4 | 1.28 1.79 -0.72 | -0.01 0.03 -0.04 | 0.00 0.00 | -1.39 -1.38", "O5 | -1.72 2.40 0.12 | 0.00 -0.01 0.00 | 0.00 0.00 | -1.41 -1.41", "Hf1 | -1.38 -1.38 1.59 | 0.11 -0.03 -0.04 | 0.00 0.13 | 2.66 2.66", "O6 | -1.57 -0.33 -2.75 | -0.01 0.00 -0.01 | 0.00 0.00 | -1.42 -1.42", "O7 | -2.21 -0.32 -0.02 | 0.03 -0.02 -0.01 | 0.00 0.01 | -1.41 -1.41", "Hf2 | 2.11 1.32 1.10 | -0.08 -0.07 -0.03 | 0.00 0.08 | 2.71 2.70", "O8 | -0.23 -0.66 3.15 | -0.01 0.00 0.09 | 0.00 0.00 | -1.38 -1.37", "O9 | 0.69 2.59 1.80 | -0.02 0.00 0.00 | 0.00 0.00 | -1.37 -1.37", "O10 | 3.05 -0.35 -0.11 | 0.06 -0.01 -0.01 | 0.00 0.02 | -1.40 -1.39", "Hf3 | 1.49 -1.69 3.73 | -0.01 0.00 -0.04 | 0.00 0.01 | 2.77 2.77", "O11 | 3.08 2.29 2.71 | -0.03 -0.02 0.00 | 0.00 0.00 | -1.39 -1.40"]}, "curves_in_HSE06": {"columns": "x | Q in u½Å | the cell's energy in eV above its own minimum, of C_O–Y_Hf(+3) | of C_O–Y_Hf(+2). Brackets mark a point that the curve leaves out, as one charge's electrons are changing their state there or before it, and a dash one that wasn't obtained.", "points": ["-1.57 | -5.52 | 2.644 | –", "-1.20 | -4.22 | 1.439 | (3.820)", "-0.81 | -2.84 | 0.614 | (2.715)", "-0.38 | -1.34 | 0.134 | 1.797", "0.00 | 0.00 | 0.000 | 1.093", "0.25 | 0.88 | 0.060 | 0.680", "0.50 | 1.76 | 0.246 | 0.333", "0.75 | 2.64 | 0.573 | 0.091", "1.00 | 3.52 | 1.062 | 0.000", "1.32 | 4.63 | 1.953 | 0.180", "1.57 | 5.51 | 2.920 | 0.632", "1.81 | 6.39 | 4.165 | 1.436", "2.06 | 7.23 | (5.704) | 2.642"]}, "host_crystal": {"primitive_cell_Å": ["5.1136 0.0000 -0.0068", "0.0000 5.1816 0.0000", "-0.8647 0.0000 5.2237"], "supercell_matrix": [[-1, 2, -1], [1, 2, 1], [2, -1, -1]], "nearest_image_Å": 12.4, "means_over_directions_in_r²SCAN": {"optical_permittivity": 4.55, "static_permittivity": 17.6, "mean_longitudinal_optical_phonon_meV": 83}, "masses_of_one_band_and_valley_in_HSE06": {"electron": {"density_of_states": 1.6, "harmonic_mean": 1.3}, "hole": {"density_of_states": 3.1, "harmonic_mean": 2.7}}}, "notes_on_the_results": {"notes_with_values_in_HSE06_unless_they_name_another_method": ["In C_O–Y_Hf(+3), C has left its site.", "In C_O–Y_Hf(+2), C has left its site."]}, "run_times": ["HSE06 relaxation and search for lower electronic states in our DFT code, 3 runs (144 atoms): 32 to 60 s each on one H100.", "HSE06 in our DFT code: both charges' relaxations, the points of both curves, and the searches for lower electronic states (144 atoms): 233 s on one H100.", "HSE06 relaxation of the perfect supercell, and band edges in the primitive cell, in our DFT code (144 atoms): 19 s on one H200.", "HSE06 electron–phonon couplings with the band edges in our DFT code (144 atoms): 167 s on one H100.", "DD-r²SCAN in our DFT code: both charges' relaxations, the points of both curves, and the searches for lower electronic states (144 atoms): 282 s on one H100.", "DD-r²SCAN relaxation of the perfect supercell, and band edges in the primitive cell, in our DFT code (144 atoms): 17 s on one H200.", "HISS in our DFT code: both charges' relaxations, the points of both curves, and the searches for lower electronic states (144 atoms): 283 s on one H100.", "HISS relaxation of the perfect supercell, and band edges in the primitive cell, in our DFT code (144 atoms): 49 s on one H200.", "r²SCAN in our DFT code: both charges' relaxations, the points of both curves, and the searches for lower electronic states (144 atoms): 1,624 s on 32 vCPUs (AMD EPYC 9755).", "r²SCAN relaxation of the perfect supercell, and band edges in the primitive cell, in our DFT code (144 atoms): 20 s on 32 vCPUs (AMD EPYC)."]}